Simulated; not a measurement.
{"formula": "Y3BO6", "space_group": "Cmc2_1", "property": "band gap", "method": {"name": "HSE06, without phonons or spin–orbit coupling, but for the values that name the coupling", "program": "dft"}, "notes": ["HSE06's band edges were sought on its k-mesh, at points where the ground state's bands lie at or near their edges, and where its own levels pointed to a narrower gap. So a place that symmetry doesn't fix is usually taken from those bands, and is only rough.", "Coordinates of k are in the reciprocal axes of the conventional cell."], "values": {"band_gap_eV": 6.09, "gap_type": "indirect", "valence_top_at": "zone-boundary point k = (0, 1, 0)", "conduction_bottom_at": "near k = (0, 0.95, 0.22)", "least_direct_gap_eV": 6.13, "least_direct_gap_at": "zone-boundary point k = (0, 1, 0)", "band_gap_with_spin_orbit_eV": 6.09}, "structure": {"cell": {"a": 8.702, "b": 10.907, "c": 5.128}, "sites": [["Y", "4a", 0, 0.1056, 0], ["Y", "8b", 0.1909, 0.3914, 0.0447], ["B", "4a", 0, 0.3064, 0.5963], ["O", "4a", 0, 0.2946, 0.3039], ["O", "4a", 0, 0.4368, 0.6981], ["O", "8b", 0.1381, 0.2452, 0.7203], ["O", "8b", 0.1604, 0.0138, 0.2759]], "relaxed_in": "r²SCAN", "starting_structure": "a calculated one from the Alexandria database"}, "ground_state": {"method": "r²SCAN", "program": "dft", "energy_above_hull_meV_per_atom": 76, "band_gap_eV": 4.97, "magnetic_order": "none"}, "notes_on_the_results": {"notes": ["At their nearest, the two edges' k-points lie 0.27 Å⁻¹ apart.", "Spin–orbit coupling doesn't change the gap in r²SCAN on this structure, and so is taken not to change HSE06's."], "on_the_method": {"known_error": "In our tests on 19 crystals other than halides to which it gave over 6 eV, HSE06 missed the measured gap, mostly an edge of absorption, by 0.65 eV on average, and was usually too narrow."}}, "run_times": {"this_property": ["HSE06 single point with band energies (20 atoms, 36 k-points, bands at 7 k-points): 27 s on 16 vCPUs (AMD EPYC).", "r²SCAN+SOC single point with band energies (20 atoms, 48 k-points, with a search for the band edges over many further k-points): 41 s on 16 vCPUs (AMD EPYC).", "Together these used 18 vCPU-minutes.", "Of these, the runs added for a study of the band edges with spin–orbit coupling (methods run: r²SCAN+SOC) used 11 vCPU-minutes.", "A calculation may also rest on runs that weren't added for it."]}}